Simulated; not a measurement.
{"material": "amorphous SiO₂/largely crystalline HfO₂ with an oxide layer of 50% In and 50% Th", "family": "dipole layers between amorphous silica and largely crystalline hafnia", "design": {"dopant": "Th", "codopant": "In", "share": 50}, "added_cations_1e14_per_cm2": {"In": 3.63, "Th": 3.63}, "method": "Learned potentials made this structure. NEP89 quenched the two films, and PET-MAD relaxed them, and then, with every mass set to 25 u, melted the middle of the stack at 5000 K, held it at 3200 K for 4.5 ps, cooled it to 1400 K in 9 ps and then to 100 K, and relaxed it. r²SCAN at 500 eV (PAW, Γ point, dipole correction) then relaxed it for up to 12 steps, towards 0.12 eV/Å. Atoms tagged 0 stayed where the potentials put them, and those tagged 2 moved as one body. The undoped stacks' and crystalline oxides' values were calculated beforehand in the DFT code, with the same PAW files. A threshold shift is the vacuum step of a blank, which is the same stack with a layer of HfO₂, less this stack's.", "check_against_measurements": "This method missed its check: for six elements, differences between mean shifts were 0.32 V off, where 0.25 was allowed and predicting no change gives 0.44. That supports a large change's direction, and not its size. The other quantities are unchecked. No measured shift was compared for In. No measured shift was compared for Th.", "limits": "There is no silicon channel, gate metal or fixed charge, and the layer was put at the interface by hand. The potentials have no explicit long-range electrostatics. PET-MAD's energies favour large dipoles more than r²SCAN's do, so it probably exaggerates differences between layers. The slab's free faces can set its gap. The melt's height is fixed by an assumed volume for each oxide, which the added thickness mostly repeats.", "note": "This is one small glass. Its step scatters from glass to glass by 0.6 to 1.2 V, depending on the layer, so only the mean of many is a prediction. A state's shares are as the DFT code divides it among the atoms, and another division would give other shares.", "zero_of_the_shifts": "The blank only adds HfO₂ to HfO₂, which should shift nothing, yet its vacuum step lies 0.26 ± 0.05 V from that of the stack with no layer, for an unknown cause. So the zero of these shifts is unsure by about that much, and those from the blank were mostly more negative than the measured ones. This layer's mean shift is negative from the blank and positive from the stack with no layer, so the calculation doesn't show which way it moves a threshold.", "threshold_shift_of_all_cells_V": {"mean": -0.2, "standard_error": 0.065, "cells": 126, "mean_from_the_stack_with_no_layer": 0.063}, "r2SCAN": {"vacuum_step_hafnia_less_silica_eV": -2.133, "slab_gap_eV": 3.898, "highest_filled_state_shares": {"O": 0.93, "Si": 0.02, "Hf": 0.02, "In": 0.01, "Th": 0.03}, "lowest_empty_state_shares": {"O": 0.56, "Si": 0.03, "Hf": 0.09, "In": 0.22, "Th": 0.1}, "threshold_shift_V": 0.308, "largest_force_left_eV_per_angstrom": 0.395, "dopants": {"In": {"effective_coordination_number": 4.51, "oxygen_bond_angstrom": 2.105, "share_of_its_oxygens_on_Si": 0.39, "share_of_its_oxygens_on_Hf": 0.44}, "Th": {"effective_coordination_number": 4.61, "oxygen_bond_angstrom": 2.313, "share_of_its_oxygens_on_Si": 0.35, "share_of_its_oxygens_on_Hf": 0.47}}, "Si_O_Si_bridges": 41, "oxygens_on_one_Si": 14, "O_O_bonds": 0}, "structure_from_the_learned_potentials": {"cell_angstrom": [10.5, 10.5, 29.0], "elements": "O Si O O O O O O Si Si O O O Si O O O Si O O Si O O O Si Si O Si Si Si Si O O O O O O Si Si O Si O Si O O O O O Si Si O O O Si O O O Si O O Si O Si O O Si Si O O O O O Hf O O O Hf O O O O O O O O O Hf O Hf O O O O O O O Hf O O O O O Hf O Hf O O O Hf O Hf Hf Hf O O O Hf O Hf Hf O O O Hf Hf O Hf O Hf O O Hf O O O Hf O Hf Hf Hf O Hf O O O In O Th O O Th O O Th O O O O In O In O O In O Th", "tags": "1100001100011111010100011011000110001000100101011100010010010101011010002121112222112222121221221112211112122222121211112112212221221111121221111111111111111111111111", "positions_angstrom": [[9.843, 4.145, 11.937], [0.82, 1.139, 9.209], [7.84, 9.416, 5.563], [8.157, 5.403, 7.352], [1.144, 0.239, 5.809], [3.814, 4.537, 5.55], [6.94, 8.907, 10.238], [6.554, 0.915, 9.682], [5.002, 1.686, 6.085], [2.759, 5.348, 6.513], [5.724, 2.92, 5.339], [3.972, 7.255, 14.584], [4.422, 9.818, 9.858], [3.002, 9.706, 10.647], [3.135, 9.817, 12.269], [6.284, 4.783, 12.14], [7.448, 3.324, 8.86], [9.651, 5.514, 11.119], [1.737, 1.59, 7.932], [1.851, 0.25, 10.111], [8.158, 5.497, 5.724], [0.932, 2.723, 5.611], [3.029, 6.828, 5.931], [9.171, 5.124, 9.642], [0.858, 7.804, 10.961], [9.995, 9.21, 8.615], [10.045, 8.56, 10.141], [0.103, 2.718, 11.778], [6.322, 9.556, 6.129], [4.019, 7.942, 6.547], [8.679, 4.283, 8.402], [5.21, 5.692, 9.926], [0.606, 6.224, 10.851], [1.177, 5.092, 6.411], [6.14, 9.698, 7.747], [0.122, 8.522, 5.566], [9.727, 1.71, 12.667], [4.744, 5.787, 8.409], [5.435, 4.437, 5.794], [9.903, 0.354, 8.665], [5.181, 4.48, 11.043], [5.652, 0.36, 5.468], [0.051, 3.935, 6.189], [3.688, 4.438, 11.71], [9.838, 3.474, 7.584], [5.251, 3.118, 10.126], [8.956, 8.503, 7.602], [1.563, 2.972, 12.431], [3.615, 5.687, 15.023], [6.163, 2.344, 9.029], [4.578, 7.365, 7.983], [5.369, 8.294, 5.715], [9.338, 4.465, 5.235], [8.379, 8.02, 14.997], [8.583, 6.984, 5.324], [2.973, 9.179, 6.456], [0.283, 2.306, 10.204], [1.333, 9.26, 6.413], [5.412, 1.902, 7.63], [0.221, 2.812, 15.699], [9.041, 8.372, 5.981], [9.676, 7.084, 15.361], [1.845, 1.586, 6.312], [0.665, 8.265, 12.488], [5.596, 4.886, 7.356], [2.909, 3.693, 12.901], [6.007, 9.905, 9.382], [3.397, 1.702, 5.902], [2.295, 8.231, 10.371], [3.217, 5.222, 8.095], [0.969, 8.95, 7.97], [6.674, 5.241, 5.095], [6.536, 7.751, 23.479], [4.222, 0.608, 18.247], [10.493, 6.013, 23.852], [9.209, 0.693, 18.307], [8.186, 2.663, 18.336], [0.808, 0.026, 14.667], [2.434, 9.509, 23.899], [5.239, 9.5, 23.848], [2.753, 4.254, 22.075], [0.034, 4.264, 21.889], [4.152, 9.405, 20.209], [9.401, 5.955, 20.266], [2.435, 6.003, 23.893], [8.009, 0.754, 22.088], [6.535, 0.752, 23.475], [7.681, 9.505, 23.905], [5.531, 4.235, 19.747], [0.04, 0.756, 21.892], [8.405, 8.978, 13.659], [10.485, 2.516, 23.843], [2.759, 0.754, 22.084], [1.517, 4.398, 18.032], [5.29, 7.746, 21.89], [8.012, 7.759, 22.094], [2.837, 9.506, 18.364], [6.978, 4.381, 18.263], [7.963, 9.107, 16.231], [5.282, 4.25, 21.882], [2.429, 2.508, 23.894], [5.337, 0.225, 15.155], [5.373, 0.724, 19.824], [1.42, 9.584, 19.927], [4.985, 2.199, 15.061], [0.042, 7.77, 21.899], [9.387, 2.602, 20.139], [8.006, 4.26, 22.082], [3.873, 6.003, 22.366], [7.676, 2.505, 23.894], [9.124, 6.009, 22.378], [1.285, 4.257, 23.472], [2.834, 5.978, 18.442], [5.288, 0.747, 21.887], [4.952, 4.766, 15.116], [5.238, 5.996, 23.844], [5.502, 7.754, 19.729], [9.471, 4.447, 18.047], [0.373, 7.771, 19.805], [8.324, 9.301, 18.302], [5.234, 2.504, 23.841], [9.392, 9.42, 20.183], [3.342, 2.393, 16.336], [1.291, 7.759, 23.482], [1.286, 0.758, 23.477], [4.144, 6.145, 20.137], [3.875, 9.504, 22.371], [7.681, 6.002, 23.903], [9.119, 2.509, 22.369], [6.655, 6.033, 20.152], [10.491, 9.517, 23.863], [3.87, 2.504, 22.364], [1.532, 0.668, 17.978], [6.639, 2.288, 19.559], [6.669, 9.702, 19.416], [0.316, 4.245, 19.741], [4.323, 7.876, 18.031], [6.531, 4.253, 23.47], [0.226, 0.765, 19.712], [9.128, 9.509, 22.383], [2.76, 7.756, 22.087], [8.082, 6.025, 18.734], [4.211, 2.514, 20.254], [1.442, 5.964, 20.01], [9.485, 7.622, 18.296], [8.212, 8.429, 11.707], [1.389, 2.488, 19.848], [5.319, 8.681, 15.969], [4.179, 4.358, 18.321], [3.089, 9.446, 16.219], [2.086, 8.95, 14.019], [6.979, 7.095, 14.899], [7.668, 1.996, 16.587], [0.176, 5.018, 15.945], [3.797, 2.514, 13.571], [6.905, 7.591, 18.136], [1.736, 7.739, 18.243], [6.686, 2.797, 14.196], [2.978, 2.566, 18.424], [8.654, 6.472, 11.917], [1.654, 1.274, 15.97], [2.522, 4.886, 14.019], [8.782, 4.4, 14.882], [6.872, 5.03, 14.083], [2.634, 5.893, 16.312], [8.74, 1.996, 14.649]]}, "structure_after_r2SCAN": {"cell_angstrom": [10.5, 10.5, 29.0], "elements": "O Si O O O O O O Si Si O O O Si O O O Si O O Si O O O Si Si O Si Si Si Si O O O O O O Si Si O Si O Si O O O O O Si Si O O O Si O O O Si O O Si O Si O O Si Si O O O O O Hf O O O Hf O O O O O O O O O Hf O Hf O O O O O O O Hf O O O O O Hf O Hf O O O Hf O Hf Hf Hf O O O Hf O Hf Hf O O O Hf Hf O Hf O Hf O O Hf O O O Hf O Hf Hf Hf O Hf O O O In O Th O O Th O O Th O O O O In O In O O In O Th", "tags": "1100001100011111010100011011000110001000100101011100010010010101011010002121112222112222121221221112211112122222121211112112212221221111121221111111111111111111111111", "positions_angstrom": [[10.267, 4.188, 11.977], [0.843, 1.122, 9.204], [7.84, 9.416, 5.563], [8.157, 5.403, 7.352], [1.144, 0.239, 5.809], [3.814, 4.537, 5.55], [6.86, 8.81, 10.166], [6.595, 0.877, 9.664], [5.002, 1.686, 6.085], [2.759, 5.348, 6.513], [5.724, 2.92, 5.339], [4.174, 7.281, 13.986], [4.405, 9.867, 9.854], [2.993, 9.666, 10.648], [3.068, 9.612, 12.268], [6.335, 4.737, 11.968], [7.448, 3.324, 8.86], [9.813, 5.436, 11.077], [1.737, 1.59, 7.932], [1.826, 0.219, 10.139], [8.158, 5.497, 5.724], [0.932, 2.723, 5.611], [3.029, 6.828, 5.931], [9.132, 5.011, 9.717], [0.943, 7.703, 10.772], [9.995, 9.21, 8.615], [10.055, 8.492, 10.085], [0.306, 2.67, 11.754], [6.322, 9.556, 6.129], [4.019, 7.942, 6.547], [8.679, 4.283, 8.402], [5.252, 5.696, 9.894], [0.677, 6.15, 10.557], [1.177, 5.092, 6.411], [6.14, 9.698, 7.747], [0.122, 8.522, 5.566], [9.787, 1.71, 12.521], [4.744, 5.787, 8.409], [5.435, 4.437, 5.794], [9.903, 0.354, 8.665], [5.194, 4.432, 10.921], [5.652, 0.36, 5.468], [0.051, 3.935, 6.189], [3.676, 4.392, 11.514], [9.838, 3.474, 7.584], [5.232, 3.066, 10.045], [8.956, 8.503, 7.602], [1.77, 2.673, 12.478], [3.792, 5.77, 14.582], [6.197, 2.303, 9.004], [4.578, 7.365, 7.983], [5.369, 8.294, 5.715], [9.338, 4.465, 5.235], [8.684, 8.246, 14.557], [8.583, 6.984, 5.324], [2.973, 9.179, 6.456], [0.397, 2.361, 10.16], [1.333, 9.26, 6.413], [5.412, 1.902, 7.63], [0.188, 2.749, 15.228], [9.041, 8.372, 5.981], [10.048, 7.396, 14.871], [1.845, 1.586, 6.312], [0.714, 8.023, 12.302], [5.596, 4.886, 7.356], [3.133, 3.519, 12.745], [5.981, 9.893, 9.366], [3.397, 1.702, 5.902], [2.344, 8.204, 10.192], [3.217, 5.222, 8.095], [0.969, 8.95, 7.97], [6.674, 5.241, 5.095], [6.602, 8.084, 22.799], [4.373, 0.905, 17.571], [10.558, 6.345, 23.172], [9.284, 1.072, 17.548], [8.147, 2.998, 17.726], [0.606, -0.004, 14.473], [2.5, 9.842, 23.219], [5.304, 9.833, 23.168], [2.818, 4.586, 21.395], [0.099, 4.597, 21.209], [4.222, 9.754, 19.547], [9.439, 6.271, 19.586], [2.5, 6.336, 23.213], [8.074, 1.087, 21.408], [6.6, 1.085, 22.795], [7.746, 9.838, 23.225], [5.564, 4.607, 19.081], [0.105, 1.088, 21.212], [8.606, 9.159, 13.193], [10.55, 2.849, 23.163], [2.824, 1.086, 21.404], [1.553, 4.693, 17.351], [5.355, 8.078, 21.21], [8.077, 8.091, 21.414], [2.943, 9.839, 17.776], [6.994, 4.727, 17.592], [8.344, 9.501, 15.642], [5.348, 4.583, 21.203], [2.494, 2.841, 23.214], [5.738, 0.192, 14.736], [5.483, 1.091, 19.155], [1.485, 9.908, 19.307], [5.401, 2.119, 14.884], [0.107, 8.102, 21.219], [9.426, 2.9, 19.471], [8.071, 4.592, 21.402], [3.938, 6.336, 21.686], [7.741, 2.838, 23.214], [9.189, 6.341, 21.698], [1.35, 4.59, 22.792], [2.888, 6.321, 17.816], [5.353, 1.08, 21.208], [5.164, 4.946, 14.846], [5.303, 6.329, 23.164], [5.588, 8.106, 19.077], [9.5, 4.721, 17.443], [0.441, 8.108, 19.136], [8.396, 9.679, 17.713], [5.299, 2.836, 23.161], [9.47, 9.815, 19.508], [3.422, 2.567, 15.732], [1.356, 8.091, 22.802], [1.351, 1.09, 22.797], [4.216, 6.455, 19.503], [3.94, 9.837, 21.691], [7.746, 6.334, 23.223], [9.184, 2.842, 21.689], [6.734, 6.405, 19.443], [10.556, 9.849, 23.183], [3.935, 2.837, 21.684], [1.666, 0.969, 17.367], [6.722, 2.712, 19.09], [6.744, 10.02, 18.85], [0.343, 4.562, 19.073], [4.37, 8.099, 17.446], [6.596, 4.586, 22.791], [0.308, 1.106, 19.019], [9.193, 9.842, 21.703], [2.825, 8.089, 21.407], [8.151, 6.363, 18.025], [4.247, 2.836, 19.566], [1.483, 6.289, 19.336], [9.517, 7.984, 17.692], [8.294, 8.267, 11.417], [1.435, 2.825, 19.2], [5.471, 8.653, 15.37], [4.194, 4.688, 17.674], [3.221, 9.69, 15.655], [1.857, 8.751, 14.003], [7.315, 7.283, 14.562], [7.142, 2.097, 16.282], [0.27, 4.978, 15.302], [4.232, 2.502, 13.293], [6.961, 7.986, 17.419], [1.793, 8.1, 17.591], [7.005, 2.635, 13.798], [3.009, 2.869, 17.756], [8.824, 6.355, 11.96], [1.818, 1.396, 15.252], [2.69, 4.74, 13.816], [8.774, 4.506, 14.736], [7.048, 5.013, 13.797], [2.733, 6.312, 15.729], [8.805, 1.496, 14.439]]}, "run_times": ["melt and quench of 2 cells with the learned potential PET-MAD, 64 runs (166 atoms): 2,127 to 7,478 s each on 4 vCPUs (AMD EPYC, Intel Xeon).", "r²SCAN relaxation, 128 runs (166 atoms): 109 to 1,569 s each on 16 vCPUs (AMD EPYC, Intel Xeon).", "HSE06 single point, 4 runs (166 atoms): 486 to 1,029 s each on 16 vCPUs (AMD EPYC, Intel Xeon)."]}